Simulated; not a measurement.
{"formula": "BaAu4Sn", "space_group": "Cmcm", "property": "plasma frequency and Fermi velocity", "method": {"name": "r²SCAN", "program": "The DFT code and BoltzTraP2 26.3.1", "known_error": "In our tests on 28 metals, its plasma frequencies missed the measured ones by 13% in the median and were mostly too high, most of all in the magnets Fe and FeSn, at 1.7 and 2.6 times the measured."}, "notes": ["BoltzTraP2 interpolated the bands from 1994 irreducible k-points. The sums over the Fermi surface are at 300 K, without spin–orbit coupling. The plasma frequency is Drude's, unscreened. All electrons are taken to have one mean free path λ, which isn't calculated. Correlations that make electrons heavier are left out."], "structure": {"cell": {"a": 5.354, "b": 16.01, "c": 7.125}, "sites": [["Ba", "4c", 0, 0.3961, 0.25], ["Au", "4a", 0, 0, 0], ["Au", "4c", 0, 0.6131, 0.25], ["Au", "8f", 0, 0.2281, 0.5574], ["Sn", "4c", 0, 0.1281, 0.25]], "relaxed_in": "r²SCAN", "starting_structure": "a calculated one from the Alexandria database"}, "values": {"plasma_frequency_eV": 4.28, "rms_fermi_velocity_1e5_m_per_s": 9.08, "resistivity_times_mean_free_path_1e-16_ohm_m2": 25.7, "lowest_plasma_frequency_eV": 3.53, "highest_plasma_frequency_eV": 4.87, "resistivity_times_mean_free_path_along_best_axis_1e-16_ohm_m2": 19.9, "resistivity_times_mean_free_path_along_worst_axis_1e-16_ohm_m2": 36.5}, "ground_state": {"method": "r²SCAN", "program": "dft", "energy_above_hull_meV_per_atom": 88, "magnetic_order": "none"}, "notes_on_the_results": {"notes": ["The plasma frequency is 4.87 eV along c, 4.32 along a and 3.53 along b, with a root mean square of 4.28. On their own k-mesh, these sums have 0.22 states per eV and atom at the Fermi level.", "The resistivity times λ is 19.9 × 10⁻¹⁶ Ω m² along c, 25.5 along a and 36.5 along b, with a harmonic mean of 25.7."]}, "run_times": {"this_property": ["r²SCAN single point with band energies, 11 runs (12 atoms, 144 k-points): from 10 s (bands at 51 k-points) to 58 s (bands at 791 k-points) on 16 vCPUs, summing to 5.7 min.", "BoltzTraP2, band interpolation and Boltzmann transport, 5 runs (12 atoms, 5 bands): from 6 s (51 irreducible k-points) to 31 s (1,994 irreducible k-points) on 4 vCPUs (AMD EPYC), summing to 57 s.", "Together these used 94 vCPU-minutes."]}}